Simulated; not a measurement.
{"formula": "CsNpOsO6", "space_group": "Imma", "property": "electric field gradients and quadrupole couplings", "method": {"name": "r²SCAN", "program": "dft", "known_error": "These runs use the DFT code's usual PAW data, as the ground state did."}, "notes": ["The gradients are for atoms at rest. Vzz is the tensor's principal value of largest size. A coupling is the size of eQVzz/h, for the isotope's tabulated quadrupole moment Q (Stone, IAEA, INDC(NDS)-0833, 2021). A site's number counts its element's sites in the structure's order.", "Spin–orbit coupling is left out, which can move the gradients at and beside Np and Os. In our tests it moved some heavy elements' by next to nothing, and Bi's in Bi₂Se₃ by over half.", "We haven't compared a gradient at Os with measurement, so the known error doesn't cover it.", "The gradient at Os depends on how its open d shell is filled, which spin–orbit coupling, left out here, can change. In our tests on four salts of Fe with nearly degenerate d orbitals, the splittings were mostly 1.6 to 3 times too large.", "The remaining notes are on the crystal's structure and ground state.", "A partly filled 5f shell has several states in r²SCAN, and a calculation can end in one that is up to 0.1 eV per atom above the lowest, with another gap and another ranking of the magnetic orders.", "The ground state's moments on neptunium are the spins alone, without the orbital moments that spin–orbit coupling brings. The real moments on neptunium, and their order, may be quite different, or they may vanish.", "r²SCAN puts the filled 5f levels of neptunium too high and the empty ones too low, so the real gap may be much wider than r²SCAN's, as it was by 1.5 to 2 eV in our tests of three dioxides.", "The ground state's two gaps alone don't show whether spin–orbit coupling has inverted the bands.", "With spin–orbit coupling a gap in r²SCAN is usually too narrow, unless the bands are inverted, so it needn't be nearer the real one than the gap without.", "The magnetic orders were compared without spin–orbit coupling, which is strong on Os, and can change which is lowest.", "r²SCAN can choose the wrong magnetic order, or give one to a crystal that really has none."], "caution": "Some of these results are doubtful; see the notes after them.", "structure": {"cell": {"a": 7.284, "b": 7.768, "c": 10.551}, "sites": [["Cs", "4e", 0, 0.25, 0.6105], ["Np", "4a", 0, 0, 0], ["Os", "4c", 0.25, 0.25, 0.25], ["O", "4e", 0, 0.25, 0.2945], ["O", "4e", 0, 0.25, 0.9238], ["O", "16j", 0.2037, 0.0722, 0.1238]], "relaxed_in": "r²SCAN", "starting_structure": "a calculated one from the Alexandria database"}, "values": {"sites": {"Cs": {"Vzz_1e21_V_per_m2": -0.28, "asymmetry": 0.63, "isotope": "133Cs", "quadrupole_coupling_size_MHz": 0.023, "highest_NQR_line_MHz": 0.005}, "Np": {"Vzz_1e21_V_per_m2": null}, "Os": {"Vzz_1e21_V_per_m2": -17.4, "asymmetry": 0.17, "Vzz_axis": "towards a neighbouring O", "isotope": "189Os", "quadrupole_coupling_size_MHz": 362, "highest_NQR_line_MHz": 182}, "O1": {"Vzz_1e21_V_per_m2": 6.64, "asymmetry": 0.12, "isotope": "17O", "quadrupole_coupling_size_MHz": 4.11, "highest_NQR_line_MHz": 1.23}, "O2": {"Vzz_1e21_V_per_m2": 2.92, "asymmetry": 0.2, "isotope": "17O", "quadrupole_coupling_size_MHz": 1.81, "highest_NQR_line_MHz": 0.538}, "O3": {"Vzz_1e21_V_per_m2": 6.25, "asymmetry": 0.23, "isotope": "17O", "quadrupole_coupling_size_MHz": 3.87, "highest_NQR_line_MHz": 1.15}}}, "ground_state": {"method": "r²SCAN", "program": "dft", "energy_above_hull_meV_per_atom": 0, "magnetic_order": "antiferromagnetic"}, "notes_on_the_results": {"notes": ["In 10²¹ V/m², Vzz comes out as −7.55 (asymmetry 0.92) at Np. That isn't given as a value, since the f shell may be partly filled, and this calculation can't be relied on for which of its orbitals are filled.", "By Löwdin's projections in the DFT code, Os's d orbitals hold 5.69 electrons, and dxy + dx²−y² − (dxz + dyz)/2 − dz² is −0.04, with z along the axis of Vzz. These counts move charge from anions to cations, so they compare only between sites with like neighbours, and to about 0.03 electron. A positive imbalance makes Vzz more positive, but uneven p orbitals, which aren't counted, often outweigh it.", "The gradients are those of the magnetic state, whose order, uneven filling of the orbitals or slight distortion can give a site a gradient or an asymmetry that the structure's symmetry forbids. Where it makes a site's atoms differ, the largest is given. Vzz runs from +5.94 to +6.25 at O3. An NQR line leaves out the hyperfine field of that order, which would split it.", "Where the asymmetry is near 1, Vzz's sign and axis say little.", "The remaining notes are on the crystal's structure and ground state.", "In its magnetic order, a distortion shifts atoms by up to 0.01 Å, which is averaged out in the structure that is given."]}, "run_times": {"this_property": ["r²SCAN single point with electric field gradients (18 atoms, 144 k-points, spin-polarised): 3.9 min on 4 vCPUs (Intel Xeon).", "r²SCAN single point (18 atoms, 144 k-points, spin-polarised): 40 s on 16 vCPUs (AMD EPYC).", "Together these used 26 vCPU-minutes."]}}